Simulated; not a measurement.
{"formula": "Mn6Sn2CN", "space_group": "P4/mmm", "property": "optical response and colour of a metal", "method": {"name": "r²SCAN", "program": "dft", "known_error": "In our tests on 21 metals, its reflectance near 633 nm missed the measured one by 4 percentage points in the median, but by 19 to 28 in copper, TiN and AuAl₂, and in an earlier test by 38 in VN."}, "notes": ["The spectrum is that of independent particles, without local fields or spin–orbit coupling. The free electrons' damping isn't calculated, but taken as 0.1 eV. The transitions between bands are smeared by 0.1 eV, and their lifetimes, which would smooth peaks and dips, are left out.", "A reflectance is a flat surface's at normal incidence, and the colour is that of its mirror reflection in daylight. They and ε are means over polarisations. The film is free-standing and has that mean ε, and the sunlight is AM1.5G. The sphere is far smaller than the wavelength, and a value for a range is a mean over photon energy.", "These are the figures of the magnetic order that is given, and can change much with that order. The plasma energy and colour can be far off if the moments are false. Its magnetic order, with its orbitals, has less symmetry than the structure, and so adds to any difference between polarisations. Domains, or warmth, would average that part out.", "The lowest plasmon is taken as the first energy at which ε₁ rises through zero with an ε₂ under 2, or under 5 if that zero is sharp. The strongest peak of energy loss can lie far higher. Over 8 eV ε₁ often grazes zero, so the plasmon can be many eV wide, and another zero could have counted. Its energy hasn't been tested against measurement.", "The remaining notes are on the crystal's structure and ground state.", "A non-collinear magnetic order, of which none was calculated, may be lower.", "r²SCAN can give a metal moments that are too large, or that the real one lacks, and can choose the wrong order.", "r²SCAN's large moments on Mn made several metals' volumes over 5% too large in our tests."], "caution": "The crystal's structure or ground state is in some doubt; see the notes after the results.", "structure": {"cell": {"a": 4.158, "c": 8.027}, "sites": [["Mn", "2e", 0, 0.5, 0.5], ["Mn", "2f", 0, 0.5, 0], ["Mn", "2g", 0, 0, 0.2496], ["Sn", "2h", 0.5, 0.5, 0.2469], ["C", "1a", 0, 0, 0], ["N", "1b", 0, 0, 0.5]], "relaxed_in": "r²SCAN", "starting_structure": "a calculated one, made by putting other elements into a structure from the Materials Project or the Crystallography Open Database and relaxing it with the learned potential PET-OMat"}, "values": {"unscreened_plasma_energy_of_free_electrons_eV": 3.39, "least_unscreened_plasma_energy_over_polarisations_eV": 3.26, "polarisation_of_plasmon_and_onset": "along c", "lowest_plasmon_eV": 15.55, "interband_onset_eV": null, "reflectance_percent": {"450 nm": 43, "550 nm": 46, "633 nm": 51, "650 nm": 52}, "permittivity_at_633_nm": {"ε1": -0.7, "ε2": 17}, "interband_ε2": {"0.5 eV": 44, "0.75 eV": 41, "1 eV": 30, "1.25 eV": 28, "1.5 eV": 24, "2 eV": 16, "3 eV": 13, "5 eV": 8.3}, "plasmonic_quality_−ε1/ε2_at_633_nm": 0.04, "colour_CIELAB": {"L*": 74, "a*": 1, "b*": 4, "C*": 4}, "sunlight_absorbed_by_an_opaque_piece_percent": 46, "daylight_through_a_10_nm_film_percent": 30, "width_of_hyperbolic_range_eV": 0.0, "absorption_of_a_small_sphere_in_water_um2_per_um3": {"400 to 700 nm": 17, "700 to 1350 nm": 5.6}, "mean_interband_ε2_from_800_to_2500_nm": 33}, "ground_state": {"method": "r²SCAN", "program": "dft", "energy_above_hull_meV_per_atom": 0, "magnetic_order": "antiferromagnetic"}, "notes_on_the_results": {"notes": ["The free electrons' plasma energy is 3.39 eV (3.3 across c and 3.6 along c). The plasmon is given for light polarised along c, where the crystal conducts best. That polarisation's ε₁ first rises through zero at 0.71 eV, but with an ε₂ of 36 that is too damped to count as a plasmon. The lowest zero that is sharp, or has little loss, is the plasmon at 15.55 eV.", "For light polarised along c, the ε₂ of the transitions between bands is already over 1 at 0.3 eV, the lowest energy that is looked at, so no onset is given. A clear window, in which it stays under 1 just above the plasmon, is looked for only where the plasmon lies under 5 eV.", "The absorption of a small sphere of it in water has no strong, clear peak between 0.5 and 5 eV, but rises to 55 μm² per μm³ by 5 eV. The sphere's plasmon needs ε₁ near −3.5 and a small ε₂.", "From 4.14 eV to 4.79 eV, ε₁ is negative for one polarisation and positive for another, and that is the widest of several such stretches. But to count as hyperbolic it has to be larger in size than ε₂ in both, and no such range is 0.05 eV wide. Within that stretch it comes nearest at 4.46 eV, where ε is 0.70 + 9.5i across c and −0.74 + 9.7i along c.", "The remaining notes are on the crystal's structure and ground state.", "In its magnetic order, a distortion shifts atoms by up to 0.09 Å, which is averaged out in the structure that is given."]}, "run_times": {"this_property": ["r²SCAN single point with independent-particle optics (10 atoms, 600 k-points, 300-point k-mesh for the optics, 139 bands, k·p interpolation between the k-points, spin-polarised): 98 s on 16 vCPUs (AMD EPYC)."]}}